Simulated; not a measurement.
{"series": "As between the atoms in different crystals, at a charge of 0, as a scatterer of heat", "what_changes": "the host, in order of its own conductivity", "about": "These values are gathered from the members' own records, and the series may have further members that aren't given here. A pair of members is compared in the methods that have both. The methods disagree on it if two put it in opposite orders, each by more than any stated margin, and it's otherwise too close to tell if one is within that margin. Signs are counted likewise. A percentage is null where the mean size is within the margin. Agreement between methods doesn't show that they're right.", "quantities": [{"quantity": "the thermal resistivity that 1e20 defects per cm³ add at 300 K, in m K/kW", "methods_and_checks": ["Each value is from VASP's force constants in that method, our T-matrix for one defect, and phono3py's Boltzmann equation, with our own sum over the three lowest branches. HSE06 and PBEsol take part of their force constants from r²SCAN, so the three aren't independent. Scattering by free carriers is left out, and for dopants that give them the measured added resistivity is typically four times r²SCAN's. For other impurities r²SCAN's is typically off by a factor of 1.6, either way. Both missed our pass mark of 1.5. Defects nearly always lower the conductivity, so the tally of signs says little here."], "members": [{"member": "InP", "r²SCAN": 45.4}, {"member": "AlN", "r²SCAN": 7.38, "HSE06": 7.4, "PBEsol": 8.44}, {"member": "4H-SiC", "r²SCAN": 7.16, "HSE06": 6.66, "PBEsol": 6.82}], "agreement": {"all methods": {"on_each_member's_sign": {"agree": 2, "disagree": 0}, "on_each_pair's_order": {"agree": 1, "disagree": 0}}, "HSE06 against r²SCAN": {"on_each_member's_sign": {"agree": 2, "disagree": 0}, "on_each_pair's_order": {"agree": 1, "disagree": 0}, "mean_difference": -0.24, "mean_absolute_difference_as_percent_of_the_mean_size": 3.6, "mean_absolute_difference_in_changes_between_members_as_percent_of_their_mean_size": 236.4}, "PBEsol against r²SCAN": {"on_each_member's_sign": {"agree": 2, "disagree": 0}, "on_each_pair's_order": {"agree": 1, "disagree": 0}, "mean_difference": 0.36, "mean_absolute_difference_as_percent_of_the_mean_size": 9.6, "mean_absolute_difference_in_changes_between_members_as_percent_of_their_mean_size": 636.4}}}, {"quantity": "the fall in the conductivity, as a mean over directions, at 300 K with 1e20 defects per cm³, in per cent", "methods_and_checks": ["Each value is from VASP's force constants in that method, our T-matrix for one defect, and phono3py's Boltzmann equation, with our own sum over the three lowest branches. HSE06 and PBEsol take part of their force constants from r²SCAN, so the three aren't independent. Scattering by free carriers is left out, and for dopants that give them the measured added resistivity is typically four times r²SCAN's. For other impurities r²SCAN's is typically off by a factor of 1.6, either way. Both missed our pass mark of 1.5. Defects nearly always lower the conductivity, so the tally of signs says little here."], "members": [{"member": "InP", "r²SCAN": 74.2}, {"member": "AlN", "r²SCAN": 71.4, "HSE06": 71.2, "PBEsol": 72.2}, {"member": "4H-SiC", "r²SCAN": 74.7, "HSE06": 75.1, "PBEsol": 73.9}], "agreement": {"margin": 1.0, "all methods": {"on_each_member's_sign": {"agree": 2, "disagree": 0}, "on_each_pair's_order": {"agree": 1, "disagree": 0}}, "HSE06 against r²SCAN": {"on_each_member's_sign": {"agree": 2, "disagree": 0}, "on_each_pair's_order": {"agree": 1, "disagree": 0}, "mean_difference": 0.1, "mean_absolute_difference_as_percent_of_the_mean_size": 0.4, "mean_absolute_difference_in_changes_between_members_as_percent_of_their_mean_size": 18.2}, "PBEsol against r²SCAN": {"on_each_member's_sign": {"agree": 2, "disagree": 0}, "on_each_pair's_order": {"agree": 1, "disagree": 0}, "mean_difference": 0.0, "mean_absolute_difference_as_percent_of_the_mean_size": 1.1, "mean_absolute_difference_in_changes_between_members_as_percent_of_their_mean_size": 48.5}}}]}